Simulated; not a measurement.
{"series": "Capture at the levels of W_Si in 4H-SiC", "what_changes": "the charge", "about": "These values are gathered from the members' own records, and the series may have further members that aren't given here. A pair of members is compared in the methods that have both. The methods disagree on it if two put it in opposite orders, each by more than any stated margin, and it's otherwise too close to tell if one is within that margin. Signs are counted likewise. A percentage is null where the mean size is within the margin. Agreement between methods doesn't show that they're right.", "quantities": [{"quantity": "the level above the valence band, in eV", "methods_and_checks": ["DFT, in supercells of 120 to 224 sites, with the screened hybrid HSE06, r²SCAN with 1/ε∞ of exact exchange (DD-r²SCAN), the middle-range hybrid HISS and plain r²SCAN. Each has its own band edges and its own curves, along the line between the two charges' minima. A small v is a vacancy. HSE06's levels passed their lab check, missing 55 measured ones, mostly in Si, Ge and GaN, by 0.13 eV on average (10% of the gap), while HISS's and r²SCAN's failed it. HSE06's differences within a host missed by 0.14 eV, nearly their own mean size, its only three in oxides were about 0.4 eV too shallow, and no gate oxide or silicon nitride was checked."], "members": [{"member": "(+2/+1)", "note": "It lies on the quasi-cubic site of Si.", "HSE06": 1.03, "DD-r²SCAN": 1.13, "HISS": 1.16, "r²SCAN": 0.76}, {"member": "(+1/0)", "note": "It lies on the quasi-cubic site of Si.", "HSE06": 1.69, "DD-r²SCAN": 1.75, "HISS": 1.89}]}, {"quantity": "the mean of the two charges' relaxation energies, in eV", "methods_and_checks": ["DFT, in supercells of 120 to 224 sites, with the screened hybrid HSE06, r²SCAN with 1/ε∞ of exact exchange (DD-r²SCAN), the middle-range hybrid HISS and plain r²SCAN. Each has its own band edges and its own curves, along the line between the two charges' minima. A small v is a vacancy. These missed their lab check: 20 in HSE06, mostly in GaN, were too large by 0.17 eV on average (53% of their mean), as an offset and not a factor, though changes within a host were good to 28%."], "members": [{"member": "(+2/+1)", "note": "It lies on the quasi-cubic site of Si.", "HSE06": 0.33, "DD-r²SCAN": 0.34, "HISS": 0.37, "r²SCAN": 0.31}, {"member": "(+1/0)", "note": "It lies on the quasi-cubic site of Si.", "HSE06": 0.33, "DD-r²SCAN": 0.33, "r²SCAN": 0.3}]}, {"quantity": "the classical barrier to capturing an electron, in eV, where the level is in the gap and the curves give one under 2.5", "methods_and_checks": ["DFT, in supercells of 120 to 224 sites, with the screened hybrid HSE06, r²SCAN with 1/ε∞ of exact exchange (DD-r²SCAN), the middle-range hybrid HISS and plain r²SCAN. Each has its own band edges and its own curves, along the line between the two charges' minima. A small v is a vacancy. These missed their lab check: half of 16 in HSE06 were 0.12 to 2.3 eV where the measured activation energy is under 0.09, so a high one doesn't show that the real capture is slow."], "members": [{"member": "(+2/+1)", "note": "It lies on the quasi-cubic site of Si. HSE06's is over 2.5. r²SCAN's rests on an extended curve."}, {"member": "(+1/0)", "note": "It lies on the quasi-cubic site of Si."}]}, {"quantity": "the classical barrier to capturing a hole, in eV, where the level is in the gap and the curves give one under 2.5", "methods_and_checks": ["DFT, in supercells of 120 to 224 sites, with the screened hybrid HSE06, r²SCAN with 1/ε∞ of exact exchange (DD-r²SCAN), the middle-range hybrid HISS and plain r²SCAN. Each has its own band edges and its own curves, along the line between the two charges' minima. A small v is a vacancy. These missed their lab check: half of 16 in HSE06 were 0.12 to 2.3 eV where the measured activation energy is under 0.09, so a high one doesn't show that the real capture is slow."], "members": [{"member": "(+2/+1)", "note": "It lies on the quasi-cubic site of Si."}, {"member": "(+1/0)", "note": "It lies on the quasi-cubic site of Si. HSE06's, DD-r²SCAN's, HISS's and r²SCAN's rest on an extended curve."}]}]}